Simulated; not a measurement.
{"formula": "La2CuAlS5", "space_group": "Cmc2_1", "property": "band gap under pressure", "method": {"name": "r²SCAN, from cells of slightly less and more volume with the shape and atoms relaxed, at 0 K", "program": "dft", "known_error": "In our tests of r²SCAN on nine mostly stiff crystals without moments, the gap's dE/d ln V was on average 1.0 eV from the measured one and its dE/dP 7 meV per GPa, though a soft crystal's error per GPa can be many times that."}, "notes": ["The remaining notes are on the crystal's structure and ground state.", "r²SCAN puts Cu's and Ag's filled d levels too high, so such a compound's gap is typically 0.6 to 1.1 eV too narrow, and can close."], "structure": {"cell": {"a": 3.991, "b": 17.136, "c": 11.165}, "sites": [["La", "4a", 0, 0.1146, 0], ["La", "4a", 0, 0.12, 0.3807], ["Cu", "4a", 0, 0.2436, 0.5925], ["Al", "4a", 0, 0.4058, 0.2127], ["S", "4a", 0, 0.0414, 0.6376], ["S", "4a", 0, 0.3057, 0.3497], ["S", "4a", 0, 0.3107, 0.0467], ["S", "4a", 0, 0.3573, 0.6876], ["S", "4a", 0, 0.4915, 0.3892]], "relaxed_in": "r²SCAN", "starting_structure": "a calculated one from the Alexandria database"}, "values": {"gap_slope_with_pressure_meV_per_GPa": -30.3, "gap_slope_with_log_volume_eV": 2.1, "least_direct_gap_slope_with_log_volume_eV": 1.12, "hydrostatic_bulk_modulus_GPa": 69.5}, "ground_state": {"method": "r²SCAN", "program": "dft", "energy_above_hull_meV_per_atom": 41, "band_gap_eV": 1.36, "magnetic_order": "none"}, "notes_on_the_results": {"notes": ["With 2% less and more volume (steps of 0.02 in ln V), and the shape and atoms relaxed, the pressure changes by +1.45 and −1.33 GPa, which is a bulk modulus of 69.5 GPa. Each 1% of volume changes a by 0.15%, b by 0.55% and c by 0.30%.", "The r²SCAN gap changes by −43 meV when squeezed and by +41 meV when stretched, so dE/d ln V is 2.10 eV and dE/dP is −30.3 meV per GPa.", "The least direct gap changes by −24 meV when squeezed and by +21 meV when stretched, so its dE/d ln V is 1.12 eV and its dE/dP is −16.1 meV per GPa."]}, "run_times": {"this_property": ["r²SCAN relaxation in a fixed cell, 8 runs (18 atoms, 120 k-points): from 27 s (4 steps) to 44 s (5 steps) on 16 vCPUs (AMD EPYC), summing to 4.6 min.", "r²SCAN single point with band energies, 3 runs (18 atoms, 24 k-points, bands at 54 k-points): 16 to 17 s each on 16 vCPUs (AMD EPYC), summing to 49 s.", "Together these used 87 vCPU-minutes."]}}